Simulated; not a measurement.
{"formula": "Zr3Sn", "space_group": "Pm-3n", "property": "electric field gradients and quadrupole couplings", "method": {"name": "r²SCAN", "program": "dft", "known_error": "In our tests on 74 crystals, none a known magnet or with a U, 83 quadrupole couplings lay typically 10% from the measured ones, but small ones can be far off, and in four salts with nearly degenerate d orbitals Fe's Mössbauer splittings were mostly 1.6 to 3 times too large."}, "notes": ["The gradients are for atoms at rest. Vzz is the tensor's principal value of largest size. A coupling is the size of eQVzz/h, for the isotope's tabulated quadrupole moment Q (Stone, IAEA, INDC(NDS)-0833, 2021).", "Spin–orbit coupling is left out, which can move the gradients at and beside Sn. In our tests it moved some heavy elements' by next to nothing, and Bi's in Bi₂Se₃ by over half.", "The gradients are those of the magnetic state, whose order, uneven filling of the orbitals or slight distortion can give a site a gradient or an asymmetry that the structure's symmetry forbids. Where it makes a site's atoms differ, the largest is given. An NQR line leaves out the hyperfine field of that order, which would split it."], "caution": "The crystal's structure or ground state is in some doubt; see the notes after the results.", "structure": {"cell": {"a": 5.637}, "sites": [["Zr", "6c", 0.25, 0, 0.5], ["Sn", "2a", 0, 0, 0]], "relaxed_in": "r²SCAN", "starting_structure": "a calculated one from the Materials Project"}, "values": {"sites": {"Zr": {"Vzz_1e21_V_per_m2": 8.3, "asymmetry": 0.0, "Vzz_axis": "along ⟨100⟩ (towards a neighbouring Zr)", "isotope": "91Zr", "quadrupole_coupling_size_MHz": 35.3, "highest_NQR_line_MHz": 10.6}, "Sn": {"Vzz_1e21_V_per_m2": 0.0}}}, "ground_state": {"method": "r²SCAN", "program": "dft", "energy_above_hull_meV_per_atom": 24, "magnetic_order": "ferromagnetic"}, "notes_on_the_results": {"notes": ["The remaining notes are on the crystal's structure and ground state.", "DFT often gives a metal weak moments that the real one lacks, so this one's may not be real."]}, "run_times": {"this_property": ["r²SCAN single point with electric field gradients, 2 runs (8 atoms, spin-polarised): 13 s (11×11×11 k-mesh) and 15 s (2,916 k-points) on 16 vCPUs (AMD EPYC)."]}}